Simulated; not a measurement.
{"formula": "LiTa3O8", "space_group": "C2/c", "property": "refractive index and optical absorption", "method": {"name": "r²SCAN by independent particles, moved to HSE06's gap, without excitons, local fields, phonons or spin–orbit coupling", "program": "dft", "known_error": "In our tests on 54 crystals with direct gaps over 1.2 eV, it missed the refractive index measured below the gap by 3% on average, while Abbe numbers were about a quarter too high, and absorption near the edge was often only half the measured."}, "notes": ["The onsets share the error of HSE06's gap. In our tests on 35 oxides of early transition metals to which it gave over 4 eV, HSE06's gap was always wider than the measured one, mostly an edge of absorption, by 1.0 eV on average.", "Coordinates of k are in the reciprocal axes of the conventional cell.", "The remaining notes are on the crystal's structure and ground state.", "In a wide-gap oxide of Ti, V, Nb, Ta, Mo or W, the gap in r²SCAN is typically 0 to 15% below the measured edge of absorption, by our tests."], "caution": "The crystal's structure or ground state is in some doubt; see the notes after the results.", "structure": {"cell": {"a": 9.429, "b": 11.565, "c": 5.045, "beta": 90.94}, "sites": [["Li", "4e", 0, 0.1572, 0.25], ["Ta", "4e", 0, 0.6692, 0.25], ["Ta", "8f", 0.2406, 0.0868, 0.7463], ["O", "8f", 0.1166, 0.3219, 0.0754], ["O", "8f", 0.1167, 0.197, 0.6048], ["O", "8f", 0.1325, 0.4366, 0.5818], ["O", "8f", 0.1461, 0.0491, 0.064]], "relaxed_in": "r²SCAN", "starting_structure": "a measured one from the Crystallography Open Database"}, "values": {"refractive_index_at_long_wavelengths": 2.12, "electronic_permittivity": 4.49, "refractive_index_at_589_nm": 2.17, "refractive_index_at_589_nm_by_polarisation": {"along b": 2.12, "at 41° from a": 2.15, "at 42° from c": 2.23}, "birefringence_at_long_wavelengths": 0.1, "birefringence_at_589_nm": 0.111, "abbe_number": 31, "onset_of_direct_absorption_at_1_per_μm_eV": 5.3, "onset_above_band_gap_eV": 0.32, "onset_of_direct_absorption_at_10_per_μm_eV": 5.51, "direct_absorption_at_589_nm_per_μm": 0, "efficiency_of_an_ideal_solar_cell_0.5_μm_thick_by_direct_absorption_percent": 0.0}, "ground_state": {"method": "r²SCAN", "program": "dft", "energy_above_hull_meV_per_atom": 0, "magnetic_order": "none"}, "notes_on_the_results": {"notes": ["Every transition is moved up by 1.06 eV, which makes the least direct gap 5.08 eV, as in HSE06. The band gap in HSE06 is 4.98 eV, and without phonons nothing is absorbed between the two.", "The transition across r²SCAN's least direct gap, at a point near k = (0.01, 0, −0.18), is weak: its Kane energy 2|p|²/m is 0.03 eV, as a mean over polarisations. The first transition at that point whose mean Kane energy is 1 eV or more lies 0.74 eV higher.", "Some polarisation reaches 1 per μm at 5.25 eV, and at 5.44 eV all of them do, a spread of 0.18 eV.", "Up to 12 eV, the mean ε₂, smoothed, has a peak of 7.6 at 6.9 eV.", "The remaining notes are on the crystal's structure and ground state.", "The crystal's relaxation moved far from the starting structure.", "Learned potentials relaxed some other structures of this formula and put them higher, and DFT didn't calculate them, so one may still be lower."]}, "run_times": {"this_property": ["HSE06 single point with band energies (24 atoms, 24 k-points, bands at 3 k-points): 2.7 min on 16 vCPUs (Intel Xeon).", "r²SCAN single point with independent-particle optics, 2 runs (24 atoms, 64 k-points): 22 s (1 k-point for the optics, 69 empty bands) and 9.0 min (94 empty bands) on 4 vCPUs (AMD EPYC).", "Together these used 80 vCPU-minutes."]}}